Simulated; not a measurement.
{"formula": "Ba7Sn3N2", "space_group": "Cmmm", "property": "Mössbauer parameters", "of": {"nucleus": "119Sn"}, "method": {"name": "r²SCAN", "program": "dft", "known_error": "In our tests its isomer shifts missed 27 measured ones by 0.12 mm/s on average, and its splittings were typically a quarter off, and too large for tin(II)."}, "notes": ["The parameters are for atoms at rest. Velocities are for the γ ray of 23.87 keV. The splitting has the sign of eQVzz, for the excited level's tabulated quadrupole moment Q of −132 mb (Stone, IAEA, INDC(NDS)-0833, 2021). A site's number counts its element's sites in the structure's order.", "The isomer shift is against CaSnO₃ or SnO₂, from the density at the nucleus by a straight line that is fitted to the measured shifts of 27 sites. How well it ranks similar crystals hasn't been tested.", "Spin–orbit coupling is left out, which can move the gradients at and beside Sn. In our tests it moved some heavy elements' by next to nothing, and Bi's in Bi₂Se₃ by over half."], "caution": "The crystal's structure or ground state is in some doubt; see the notes after the results.", "structure": {"cell": {"a": 5.351, "b": 26.824, "c": 5.688}, "sites": [["Ba", "2a", 0, 0, 0], ["Ba", "4i", 0, 0.2015, 0], ["Ba", "4i", 0, 0.4049, 0], ["Ba", "4j", 0, 0.1039, 0.5], ["Sn", "2c", 0.5, 0, 0.5], ["Sn", "4j", 0, 0.2873, 0.5], ["N", "4i", 0, 0.1083, 0]], "relaxed_in": "r²SCAN", "starting_structure": "a calculated one from the Alexandria database"}, "values": {"sites": {"Sn1": {"isomer_shift_mm_per_s": 1.85, "quadrupole_splitting_mm_per_s": 0.22, "Vzz_1e21_V_per_m2": -2.47, "asymmetry": 0.57, "Vzz_axis": "along c"}, "Sn2": {"isomer_shift_mm_per_s": 2.16, "quadrupole_splitting_mm_per_s": 2.5, "Vzz_1e21_V_per_m2": -29.5, "asymmetry": 0.38, "Vzz_axis": "along c"}}, "mean_isomer_shift_mm_per_s": 2.06}, "ground_state": {"method": "r²SCAN", "program": "dft", "energy_above_hull_meV_per_atom": 26, "magnetic_order": "none"}, "notes_on_the_results": {"notes": ["By Löwdin's projections, Sn1's valence shell holds 1.40 s and 3.18 p electrons, of which the p orbital along the axis of Vzz holds 1.07 electrons, and the two across it 1.05 each on average; Sn2's valence shell holds 1.48 s and 2.83 p electrons, of which the p orbital along the axis of Vzz holds 1.19 electrons, and the two across it 0.82 each on average. These counts move charge from anions to cations, so they compare only between sites with like neighbours, and to about 0.03 electron. In our tests such counts followed large changes of a gradient, but not always those of about 10%. In a few test crystals an s electron was worth about +3.6 mm/s of shift, and a p electron −0.4.", "The remaining notes are on the crystal's structure and ground state.", "The ground state's bands, in r²SCAN, touch or overlap only slightly, and that functional can close a real gap."]}, "run_times": {"this_property": ["r²SCAN single point with electric field gradients, 2 runs (12 atoms): 12 s (270 k-points) and 17 s (480 k-points) on 16 vCPUs (AMD EPYC).", "r²SCAN single point (12 atoms, 270 k-points): 19 s on 16 vCPUs (AMD EPYC).", "Together these used 13 vCPU-minutes."]}}